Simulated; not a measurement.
{"material": "amorphous B₀.₉Ti₀.₁O₁.₅₅ on 4H-SiC", "family": "amorphous insulators on GaN and silicon carbide", "design": {"channel": "4H-SiC", "host": "B", "guest": "Ti", "share": 0.1, "nitrogen": 0}, "what": "one periodic stack of amorphous B₀.₉Ti₀.₁O₁.₅₅ and 4H-SiC(0001), with two interfaces", "formula": "Ti5B42C120H24O85Si120", "method": "Quenched from the melt with the learned potential PET-MAD, and partly relaxed in r²SCAN with the channel's inner planes held. The barriers use this stack's line-up, HSE06 edges for the channel, and dielectric-dependent PBE0 edges for the vibrating glass. The channel is two mirrored halves, whose backs are capped with hydrogen and face each other across a gap.", "check_against_measurements": {"summary": "Barriers for holes were compared with 18 photoemission values from three groups, mostly of simple oxides on GaN. A change of insulator within one group's values was 0.63 eV off, against 1.03 eV for predicting no change, but among the metal oxides alone it was hardly better than predicting no change. Barriers for electrons failed the same check (1.6 eV off, no better than no change), and oxynitrides, the interface's own dipole and the other properties are unchecked.", "properties": {"barrier for holes": {"bar": "missed, with an error in a change of 0.63 eV, where 0.5 was allowed and predicting no change gives 1.03", "least_change_taken_as_resolved": "0.65 eV"}}, "failed": {"barrier for electrons": "an error in a change of 1.63 eV, against a bar of 0.50 and 1.60 for predicting no change"}}, "known_limit": "Against 12 measured cases on GaN and SiC, ten of this method's conduction edges were within about 0.8 eV, as often high as low. MgO's was about 3 eV too low, and that of an oxide of Al and Ti 1.5 eV too high. So a change in the barrier for electrons between insulators was no better than predicting none.", "caveats": ["By our own rule, a cell is partly crystallised if its cations' strongest Bragg peak is over half a perfect crystal's. Glassy ones have 0.15 to 0.4 of it, and some lie between.", "The hybrid's gaps of these glasses can miss those of real films by about 2 eV either way. Silica's is 9.9 eV against a measured 8.9 (Afanas'ev and Stesmans, 2000), and MgO's barriers on GaN are 2.3 eV for holes and 0.1 for electrons, against a measured 1.2 and 2.8 (Supardan and colleagues, 2019)."], "quench_ps": 13.8, "partly_crystallised": false, "strongest_bragg_peak_of_the_cations": 0.157, "barriers_ev": {"electrons": 2.555, "holes": 2.981}, "r2scan_gap_at_one_k_point_ev": 2.678, "largest_force_left_ev_angstrom": 0.274, "structure_from_learned_potential": {"lattice_angstrom": [[9.228, 5.328, 0.0], [-9.228, 5.328, 0.0], [0.0, 0.0, 46.323]], "sites_fractional": [["Si", 0.0003, 0.4948, 0.5924], ["Si", 0.1628, 0.8341, 0.5902], ["Si", 0.9973, 0.0051, 0.5897], ["Si", 0.165, 0.3368, 0.5921], ["Si", 0.3291, 0.6695, 0.5939], ["Si", 0.3383, 0.1695, 0.5922], ["Si", 0.5039, 0.5046, 0.5932], ["Si", 0.6611, 0.8339, 0.5907], ["Si", 0.5011, 0.0011, 0.5913], ["Si", 0.6694, 0.3351, 0.5905], ["Si", 0.84, 0.6728, 0.5907], ["Si", 0.8321, 0.1612, 0.5904], ["C", 0.1632, 0.6653, 0.5786], ["C", 0.3336, 0.0005, 0.5785], ["C", 0.17, 0.171, 0.5793], ["C", 0.3345, 0.5036, 0.5799], ["C", 0.4945, 0.8323, 0.5778], ["C", 0.5022, 0.3374, 0.5782], ["C", 0.6691, 0.6691, 0.5788], ["C", 0.8293, 0.9975, 0.5762], ["C", 0.6682, 0.1669, 0.5777], ["C", 0.8369, 0.5024, 0.5787], ["C", 0.001, 0.8397, 0.5765], ["C", 0.9976, 0.3301, 0.5774], ["Si", 0.1661, 0.666, 0.5376], ["Si", 0.3335, 0.0001, 0.5374], ["Si", 0.1677, 0.1678, 0.5376], ["Si", 0.3337, 0.5009, 0.5382], ["Si", 0.4983, 0.8328, 0.5373], ["Si", 0.5001, 0.3344, 0.5374], ["Si", 0.6669, 0.6669, 0.5376], ["Si", 0.8323, 0.9993, 0.5364], ["Si", 0.667, 0.1664, 0.537], ["Si", 0.8344, 0.5004, 0.5375], ["Si", 1.0, 0.8345, 0.5365], ["Si", 0.9994, 0.3327, 0.537], ["C", 0.1667, 0.5, 0.5238], ["C", 0.3333, 0.8333, 0.5238], ["C", 0.1667, 1.0, 0.5238], ["C", 0.3333, 0.3333, 0.5238], ["C", 0.5, 0.6667, 0.5238], ["C", 0.5, 0.1667, 0.5238], ["C", 0.6667, 0.5, 0.5238], ["C", 0.8333, 0.8333, 0.5238], ["C", 0.6667, 1.0, 0.5238], ["C", 0.8333, 0.3333, 0.5238], ["C", 0.0, 0.6667, 0.5238], ["C", 0.0, 0.1667, 0.5238], ["Si", 0.1667, 0.5, 0.4829], ["Si", 0.3333, 0.8333, 0.4829], ["Si", 0.1667, 1.0, 0.4829], ["Si", 0.3333, 0.3333, 0.4829], ["Si", 0.5, 0.6667, 0.4829], ["Si", 0.5, 0.1667, 0.4829], ["Si", 0.6667, 0.5, 0.4829], ["Si", 0.8333, 0.8333, 0.4829], ["Si", 0.6667, 1.0, 0.4829], ["Si", 0.8333, 0.3333, 0.4829], ["Si", 0.0, 0.6667, 0.4829], ["Si", 0.0, 0.1667, 0.4829], ["C", 0.1667, 0.6667, 0.4693], ["C", 0.3333, 0.0, 0.4693], ["C", 0.1667, 0.1667, 0.4693], ["C", 0.3333, 0.5, 0.4693], ["C", 0.5, 0.8333, 0.4693], ["C", 0.5, 0.3333, 0.4693], ["C", 0.6667, 0.6667, 0.4693], ["C", 0.8333, 0.0, 0.4693], ["C", 0.6667, 0.1667, 0.4693], ["C", 0.8333, 0.5, 0.4693], ["C", 0.0, 0.8333, 0.4693], ["C", 0.0, 0.3333, 0.4693], ["Si", 0.1667, 0.6667, 0.4285], ["Si", 0.3333, 0.0, 0.4285], ["Si", 0.1667, 0.1667, 0.4285], ["Si", 0.3333, 0.5, 0.4285], ["Si", 0.5, 0.8333, 0.4285], ["Si", 0.5, 0.3333, 0.4285], ["Si", 0.6667, 0.6667, 0.4285], ["Si", 0.8333, 0.0, 0.4285], ["Si", 0.6667, 0.1667, 0.4285], ["Si", 0.8333, 0.5, 0.4285], ["Si", 0.0, 0.8333, 0.4285], ["Si", 0.0, 0.3333, 0.4285], ["C", 1.0, 0.5, 0.4151], ["C", 0.1667, 0.8333, 0.4151], ["C", 0.0, 0.0, 0.4151], ["C", 0.1667, 0.3333, 0.4151], ["C", 0.3333, 0.6667, 0.4151], ["C", 0.3333, 0.1667, 0.4151], ["C", 0.5, 0.5, 0.4151], ["C", 0.6667, 0.8333, 0.4151], ["C", 0.5, 1.0, 0.4151], ["C", 0.6667, 0.3333, 0.4151], ["C", 0.8333, 0.6667, 0.4151], ["C", 0.8333, 0.1667, 0.4151], ["Si", 1.0, 0.5, 0.3742], ["Si", 0.1667, 0.8333, 0.3742], ["Si", 0.0, 0.0, 0.3742], ["Si", 0.1667, 0.3333, 0.3742], ["Si", 0.3333, 0.6667, 0.3742], ["Si", 0.3333, 0.1667, 0.3742], ["Si", 0.5, 0.5, 0.3742], ["Si", 0.6667, 0.8333, 0.3742], ["Si", 0.5, 1.0, 0.3742], ["Si", 0.6667, 0.3333, 0.3742], ["Si", 0.8333, 0.6667, 0.3742], ["Si", 0.8333, 0.1667, 0.3742], ["C", 0.1667, 0.6667, 0.3606], ["C", 0.3333, 0.0, 0.3606], ["C", 0.1667, 0.1667, 0.3606], ["C", 0.3333, 0.5, 0.3606], ["C", 0.5, 0.8333, 0.3606], ["C", 0.5, 0.3333, 0.3606], ["C", 0.6667, 0.6667, 0.3606], ["C", 0.8333, 0.0, 0.3606], ["C", 0.6667, 0.1667, 0.3606], ["C", 0.8333, 0.5, 0.3606], ["C", 0.0, 0.8333, 0.3606], ["C", 0.0, 0.3333, 0.3606], ["H", 0.1667, 0.6667, 0.3375], ["H", 0.3333, 0.0, 0.3375], ["H", 0.1667, 0.1667, 0.3375], ["H", 0.3333, 0.5, 0.3375], ["H", 0.5, 0.8333, 0.3375], ["H", 0.5, 0.3333, 0.3375], ["H", 0.6667, 0.6667, 0.3375], ["H", 0.8333, 0.0, 0.3375], ["H", 0.6667, 0.1667, 0.3375], ["H", 0.8333, 0.5, 0.3375], ["H", 0.0, 0.8333, 0.3375], ["H", 0.0, 0.3333, 0.3375], ["Si", 0.9933, 0.4993, 0.0001], ["Si", 0.1696, 0.8355, 0.9988], ["Si", 0.999, 0.0009, 0.9982], ["Si", 0.1688, 0.3387, 0.9997], ["Si", 0.3306, 0.6606, 0.9995], ["Si", 0.3365, 0.1697, 0.9998], ["Si", 0.5046, 0.5014, 0.0015], ["Si", 0.6653, 0.8323, 0.0011], ["Si", 0.504, 0.0038, 0.0003], ["Si", 0.6717, 0.3371, 0.0018], ["Si", 0.8274, 0.6648, 0.0006], ["Si", 0.8261, 0.164, 0.9993], ["C", 0.1649, 0.6653, 0.0123], ["C", 0.3348, 0.0013, 0.0129], ["C", 0.1666, 0.1682, 0.012], ["C", 0.3359, 0.4996, 0.0142], ["C", 0.4964, 0.8317, 0.0127], ["C", 0.5022, 0.3337, 0.0139], ["C", 0.6664, 0.6685, 0.0153], ["C", 0.8332, 0.0011, 0.0129], ["C", 0.6667, 0.1681, 0.0149], ["C", 0.8336, 0.5036, 0.0152], ["C", 0.9998, 0.8334, 0.0117], ["C", 0.9968, 0.332, 0.0123], ["Si", 0.1662, 0.6665, 0.0538], ["Si", 0.3336, 0.0002, 0.0541], ["Si", 0.1664, 0.1669, 0.0537], ["Si", 0.3339, 0.5, 0.0546], ["Si", 0.4989, 0.8327, 0.0541], ["Si", 0.5003, 0.3332, 0.0546], ["Si", 0.6667, 0.6671, 0.0552], ["Si", 0.8338, 0.0005, 0.054], ["Si", 0.6668, 0.1669, 0.0549], ["Si", 0.8336, 0.5009, 0.0551], ["Si", 0.0, 0.8334, 0.0536], ["Si", 0.999, 0.3328, 0.0538], ["C", 0.1667, 0.5, 0.0678], ["C", 0.3333, 0.8333, 0.0678], ["C", 0.1667, 1.0, 0.0678], ["C", 0.3333, 0.3333, 0.0678], ["C", 0.5, 0.6667, 0.0678], ["C", 0.5, 0.1667, 0.0678], ["C", 0.6667, 0.5, 0.0678], ["C", 0.8333, 0.8333, 0.0678], ["C", 0.6667, 1.0, 0.0678], ["C", 0.8333, 0.3333, 0.0678], ["C", 0.0, 0.6667, 0.0678], ["C", 0.0, 0.1667, 0.0678], ["Si", 0.1667, 0.5, 0.1087], ["Si", 0.3333, 0.8333, 0.1087], ["Si", 0.1667, 1.0, 0.1087], ["Si", 0.3333, 0.3333, 0.1087], ["Si", 0.5, 0.6667, 0.1087], ["Si", 0.5, 0.1667, 0.1087], ["Si", 0.6667, 0.5, 0.1087], ["Si", 0.8333, 0.8333, 0.1087], ["Si", 0.6667, 1.0, 0.1087], ["Si", 0.8333, 0.3333, 0.1087], ["Si", 0.0, 0.6667, 0.1087], ["Si", 0.0, 0.1667, 0.1087], ["C", 0.1667, 0.6667, 0.1223], ["C", 0.3333, 0.0, 0.1223], ["C", 0.1667, 0.1667, 0.1223], ["C", 0.3333, 0.5, 0.1223], ["C", 0.5, 0.8333, 0.1223], ["C", 0.5, 0.3333, 0.1223], ["C", 0.6667, 0.6667, 0.1223], ["C", 0.8333, 0.0, 0.1223], ["C", 0.6667, 0.1667, 0.1223], ["C", 0.8333, 0.5, 0.1223], ["C", 0.0, 0.8333, 0.1223], ["C", 0.0, 0.3333, 0.1223], ["Si", 0.1667, 0.6667, 0.1631], ["Si", 0.3333, 0.0, 0.1631], ["Si", 0.1667, 0.1667, 0.1631], ["Si", 0.3333, 0.5, 0.1631], ["Si", 0.5, 0.8333, 0.1631], ["Si", 0.5, 0.3333, 0.1631], ["Si", 0.6667, 0.6667, 0.1631], ["Si", 0.8333, 0.0, 0.1631], ["Si", 0.6667, 0.1667, 0.1631], ["Si", 0.8333, 0.5, 0.1631], ["Si", 0.0, 0.8333, 0.1631], ["Si", 0.0, 0.3333, 0.1631], ["C", 1.0, 0.5, 0.1765], ["C", 0.1667, 0.8333, 0.1765], ["C", 0.0, 0.0, 0.1765], ["C", 0.1667, 0.3333, 0.1765], ["C", 0.3333, 0.6667, 0.1765], ["C", 0.3333, 0.1667, 0.1765], ["C", 0.5, 0.5, 0.1765], ["C", 0.6667, 0.8333, 0.1765], ["C", 0.5, 1.0, 0.1765], ["C", 0.6667, 0.3333, 0.1765], ["C", 0.8333, 0.6667, 0.1765], ["C", 0.8333, 0.1667, 0.1765], ["Si", 1.0, 0.5, 0.2174], ["Si", 0.1667, 0.8333, 0.2174], ["Si", 0.0, 0.0, 0.2174], ["Si", 0.1667, 0.3333, 0.2174], ["Si", 0.3333, 0.6667, 0.2174], ["Si", 0.3333, 0.1667, 0.2174], ["Si", 0.5, 0.5, 0.2174], ["Si", 0.6667, 0.8333, 0.2174], ["Si", 0.5, 1.0, 0.2174], ["Si", 0.6667, 0.3333, 0.2174], ["Si", 0.8333, 0.6667, 0.2174], ["Si", 0.8333, 0.1667, 0.2174], ["C", 0.1667, 0.6667, 0.231], ["C", 0.3333, 0.0, 0.231], ["C", 0.1667, 0.1667, 0.231], ["C", 0.3333, 0.5, 0.231], ["C", 0.5, 0.8333, 0.231], ["C", 0.5, 0.3333, 0.231], ["C", 0.6667, 0.6667, 0.231], ["C", 0.8333, 0.0, 0.231], ["C", 0.6667, 0.1667, 0.231], ["C", 0.8333, 0.5, 0.231], ["C", 0.0, 0.8333, 0.231], ["C", 0.0, 0.3333, 0.231], ["H", 0.1667, 0.6667, 0.2541], ["H", 0.3333, 0.0, 0.2541], ["H", 0.1667, 0.1667, 0.2541], ["H", 0.3333, 0.5, 0.2541], ["H", 0.5, 0.8333, 0.2541], ["H", 0.5, 0.3333, 0.2541], ["H", 0.6667, 0.6667, 0.2541], ["H", 0.8333, 0.0, 0.2541], ["H", 0.6667, 0.1667, 0.2541], ["H", 0.8333, 0.5, 0.2541], ["H", 0.0, 0.8333, 0.2541], ["H", 0.0, 0.3333, 0.2541], ["O", 0.6002, 0.5432, 0.744], ["B", 0.2762, 0.0882, 0.6952], ["B", 0.9915, 0.3329, 0.6975], ["O", 0.3122, 0.675, 0.629], ["B", 0.006, 0.7939, 0.6377], ["B", 0.6596, 0.6078, 0.9533], ["O", 0.7435, 0.8271, 0.7187], ["O", 0.4993, 0.1314, 0.8503], ["O", 0.4771, 0.7249, 0.8178], ["B", 0.7002, 0.2858, 0.9099], ["B", 0.8305, 0.4174, 0.9513], ["O", 0.8014, 0.2369, 0.7473], ["O", 0.6659, 0.8295, 0.9664], ["O", 0.5162, 0.0163, 0.6269], ["O", 0.2842, 0.0218, 0.9256], ["O", 0.8194, 0.4044, 0.9222], ["O", 0.9176, 0.4607, 0.7719], ["O", 0.6684, 0.6551, 0.6679], ["O", 0.3141, 0.6311, 0.9643], ["B", 0.6576, 0.1106, 0.9506], ["B", 0.0023, 0.0031, 0.9336], ["O", 0.2775, 0.2289, 0.8283], ["B", 0.6447, 0.8404, 0.7348], ["B", 0.8859, 0.0453, 0.6396], ["O", 0.3498, 0.1854, 0.9651], ["O", 0.2948, 0.8835, 0.7619], ["O", 0.8325, 0.1314, 0.6264], ["O", 0.9392, 0.9205, 0.8689], ["B", 0.6158, 0.9321, 0.8936], ["O", 0.9748, 0.215, 0.8515], ["B", 0.4789, 0.0346, 0.8292], ["O", 0.0047, 0.8574, 0.663], ["O", 0.5401, 0.0243, 0.7715], ["O", 0.1712, 0.6654, 0.7376], ["B", 0.5427, 0.2591, 0.8636], ["O", 0.6394, 0.9638, 0.7305], ["B", 0.9033, 0.6346, 0.8605], ["O", 0.6446, 0.1534, 0.9234], ["O", 0.5287, 0.0229, 0.9651], ["O", 0.1804, 0.3691, 0.9648], ["B", 0.8986, 0.1926, 0.7412], ["O", 0.9793, 0.0164, 0.6249], ["Ti", 0.5242, 0.203, 0.6487], ["Ti", 0.8628, 0.0156, 0.8491], ["B", 0.3501, 0.7939, 0.8985], ["O", 0.0513, 0.128, 0.9183], ["O", 0.5303, 0.5136, 0.9663], ["B", 0.5537, 0.614, 0.762], ["O", 0.0062, 0.4534, 0.7119], ["O", 0.958, 0.2135, 0.7142], ["O", 0.4964, 0.3531, 0.8555], ["O", 0.087, 0.4397, 0.8761], ["O", 0.0639, 0.7137, 0.7789], ["O", 0.5417, 0.3355, 0.6753], ["O", 0.2891, 0.6661, 0.884], ["B", 0.1745, 0.1972, 0.8088], ["B", 0.3997, 0.9679, 0.781], ["O", 0.1637, 0.7749, 0.6809], ["O", 0.1742, 0.2617, 0.7825], ["B", 0.1824, 0.2223, 0.9058], ["O", 0.8693, 0.5643, 0.8382], ["O", 0.6226, 0.1247, 0.6762], ["O", 0.5085, 0.0829, 0.7242], ["B", 0.5883, 0.8633, 0.822], ["O", 0.8755, 0.6964, 0.6254], ["B", 0.4216, 0.3437, 0.6837], ["O", 0.3752, 0.9999, 0.8081], ["O", 0.791, 0.1531, 0.9639], ["O", 0.4018, 0.4874, 0.8341], ["B", 0.5676, 0.0257, 0.7428], ["B", 0.8083, 0.3639, 0.7546], ["O", 0.5169, 0.517, 0.6281], ["O", 0.2001, 0.4888, 0.9219], ["O", 0.6408, 0.3064, 0.886], ["B", 0.3933, 0.3562, 0.8389], ["O", 0.186, 0.2884, 0.8807], ["B", 0.1921, 0.5337, 0.8947], ["O", 0.424, 0.4673, 0.6757], ["B", 0.9304, 0.5949, 0.7754], ["B", 0.0751, 0.8349, 0.6904], ["O", 0.3642, 0.1746, 0.6271], ["B", 0.9457, 0.8408, 0.8908], ["B", 0.7039, 0.5137, 0.7533], ["O", 0.0135, 0.3301, 0.6687], ["O", 0.2442, 0.5897, 0.6952], ["B", 0.3154, 0.1522, 0.9369], ["O", 0.6998, 0.3512, 0.9668], ["O", 0.5541, 0.7379, 0.754], ["O", 0.1534, 0.9758, 0.7041], ["O", 0.6405, 0.8446, 0.6252], ["O", 0.006, 0.468, 0.6279], ["O", 0.6526, 0.6765, 0.9286], ["O", 0.027, 0.0796, 0.8082], ["B", 0.0772, 0.3109, 0.8694], ["O", 0.3833, 0.0633, 0.6815], ["O", 0.8216, 0.984, 0.6653], ["B", 0.652, 0.7988, 0.9374], ["O", 0.4828, 0.8399, 0.6754], ["O", 0.6428, 0.8941, 0.9204], ["O", 0.502, 0.5522, 0.7882], ["O", 0.1832, 0.8477, 0.9639], ["O", 0.3048, 0.2284, 0.6966], ["O", 0.9267, 0.1177, 0.7622], ["B", 0.2525, 0.8922, 0.9378], ["B", 0.5401, 0.549, 0.6572], ["O", 0.7016, 0.3893, 0.7448], ["O", 0.3098, 0.2489, 0.9184], ["Ti", 0.6286, 0.9619, 0.6539], ["O", 0.8132, 0.6124, 0.7706], ["O", 0.2748, 0.7994, 0.9218], ["O", 0.4783, 0.9029, 0.8882], ["O", 0.1378, 0.8309, 0.6253], ["O", 0.7925, 0.6465, 0.9655], ["O", 0.9963, 0.0036, 0.9632], ["O", 0.9592, 0.875, 0.9195], ["O", 0.7279, 0.9982, 0.8752], ["Ti", 0.287, 0.7218, 0.6675], ["B", 0.4635, 0.5915, 0.8134], ["O", 0.9637, 0.4896, 0.9648], ["B", 0.1737, 0.7515, 0.7598], ["B", 0.1401, 0.574, 0.7154], ["B", 0.233, 0.4994, 0.9501], ["O", 0.9414, 0.7431, 0.7059], ["O", 0.7304, 0.8968, 0.8219], ["Ti", 0.8216, 0.7939, 0.6877], ["B", 0.0537, 0.3828, 0.6416], ["B", 0.03, 0.1494, 0.7816], ["O", 0.9404, 0.7101, 0.8847], ["B", 0.5103, 0.0869, 0.6955], ["O", 0.5629, 0.973, 0.8287], ["O", 0.1419, 0.3422, 0.6272], ["O", 0.6711, 0.3261, 0.6255]]}, "structure_after_r2scan": {"lattice_angstrom": [[9.228, 5.328, 0.0], [-9.228, 5.328, 0.0], [0.0, 0.0, 46.323]], "sites_fractional": [["Si", 0.0002, 0.4935, 0.5922], ["Si", 0.1627, 0.8325, 0.5902], ["Si", 0.9975, 0.0032, 0.5898], ["Si", 0.1655, 0.3356, 0.5919], ["Si", 0.3296, 0.6683, 0.5935], ["Si", 0.3384, 0.1674, 0.5925], ["Si", 0.5035, 0.5024, 0.5933], ["Si", 0.661, 0.8315, 0.5906], ["Si", 0.5012, 0.9994, 0.5913], ["Si", 0.6694, 0.3334, 0.5906], ["Si", 0.8397, 0.671, 0.5908], ["Si", 0.8322, 0.1592, 0.5905], ["C", 0.1633, 0.6642, 0.5785], ["C", 0.3334, 0.9988, 0.5785], ["C", 0.1702, 0.1694, 0.5794], ["C", 0.335, 0.5023, 0.5799], ["C", 0.4951, 0.8313, 0.5777], ["C", 0.502, 0.3357, 0.5784], ["C", 0.6687, 0.6671, 0.5789], ["C", 0.8296, 0.9958, 0.5763], ["C", 0.6683, 0.1655, 0.5777], ["C", 0.8365, 0.5009, 0.5787], ["C", 0.0009, 0.8382, 0.5765], ["C", 0.9976, 0.3286, 0.5774], ["Si", 0.1661, 0.6658, 0.5376], ["Si", 0.3334, 0.9997, 0.5374], ["Si", 0.1679, 0.1675, 0.5377], ["Si", 0.3338, 0.5007, 0.5382], ["Si", 0.4984, 0.8327, 0.5373], ["Si", 0.5001, 0.334, 0.5376], ["Si", 0.667, 0.6666, 0.5376], ["Si", 0.8323, 0.999, 0.5365], ["Si", 0.6672, 0.1661, 0.5371], ["Si", 0.8342, 0.5001, 0.5375], ["Si", 0.9999, 0.8344, 0.5366], ["Si", 0.9992, 0.3323, 0.5371], ["C", 0.1667, 0.5, 0.5238], ["C", 0.3333, 0.8333, 0.5238], ["C", 0.1667, 1.0, 0.5238], ["C", 0.3333, 0.3333, 0.5238], ["C", 0.5, 0.6667, 0.5238], ["C", 0.5, 0.1667, 0.5238], ["C", 0.6667, 0.5, 0.5238], ["C", 0.8333, 0.8333, 0.5238], ["C", 0.6667, 1.0, 0.5238], ["C", 0.8333, 0.3333, 0.5238], ["C", 0.0, 0.6667, 0.5238], ["C", 0.0, 0.1667, 0.5238], ["Si", 0.1667, 0.5, 0.4829], ["Si", 0.3333, 0.8333, 0.4829], ["Si", 0.1667, 1.0, 0.4829], ["Si", 0.3333, 0.3333, 0.4829], ["Si", 0.5, 0.6667, 0.4829], ["Si", 0.5, 0.1667, 0.4829], ["Si", 0.6667, 0.5, 0.4829], ["Si", 0.8333, 0.8333, 0.4829], ["Si", 0.6667, 1.0, 0.4829], ["Si", 0.8333, 0.3333, 0.4829], ["Si", 0.0, 0.6667, 0.4829], ["Si", 0.0, 0.1667, 0.4829], ["C", 0.1667, 0.6667, 0.4693], ["C", 0.3333, 0.0, 0.4693], ["C", 0.1667, 0.1667, 0.4693], ["C", 0.3333, 0.5, 0.4693], ["C", 0.5, 0.8333, 0.4693], ["C", 0.5, 0.3333, 0.4693], ["C", 0.6667, 0.6667, 0.4693], ["C", 0.8333, 0.0, 0.4693], ["C", 0.6667, 0.1667, 0.4693], ["C", 0.8333, 0.5, 0.4693], ["C", 0.0, 0.8333, 0.4693], ["C", 0.0, 0.3333, 0.4693], ["Si", 0.1667, 0.6667, 0.4285], ["Si", 0.3333, 0.0, 0.4285], ["Si", 0.1667, 0.1667, 0.4285], ["Si", 0.3333, 0.5, 0.4285], ["Si", 0.5, 0.8333, 0.4285], ["Si", 0.5, 0.3333, 0.4285], ["Si", 0.6667, 0.6667, 0.4285], ["Si", 0.8333, 0.0, 0.4285], ["Si", 0.6667, 0.1667, 0.4285], ["Si", 0.8333, 0.5, 0.4285], ["Si", 0.0, 0.8333, 0.4285], ["Si", 0.0, 0.3333, 0.4285], ["C", 1.0, 0.5, 0.4151], ["C", 0.1667, 0.8333, 0.4151], ["C", 0.0, 0.0, 0.4151], ["C", 0.1667, 0.3333, 0.4151], ["C", 0.3333, 0.6667, 0.4151], ["C", 0.3333, 0.1667, 0.4151], ["C", 0.5, 0.5, 0.4151], ["C", 0.6667, 0.8333, 0.4151], ["C", 0.5, 1.0, 0.4151], ["C", 0.6667, 0.3333, 0.4151], ["C", 0.8333, 0.6667, 0.4151], ["C", 0.8333, 0.1667, 0.4151], ["Si", 1.0, 0.5, 0.3742], ["Si", 0.1667, 0.8333, 0.3742], ["Si", 0.0, 0.0, 0.3742], ["Si", 0.1667, 0.3333, 0.3742], ["Si", 0.3333, 0.6667, 0.3742], ["Si", 0.3333, 0.1667, 0.3742], ["Si", 0.5, 0.5, 0.3742], ["Si", 0.6667, 0.8333, 0.3742], ["Si", 0.5, 1.0, 0.3742], ["Si", 0.6667, 0.3333, 0.3742], ["Si", 0.8333, 0.6667, 0.3742], ["Si", 0.8333, 0.1667, 0.3742], ["C", 0.1667, 0.6667, 0.3606], ["C", 0.3333, 0.0, 0.3606], ["C", 0.1667, 0.1667, 0.3606], ["C", 0.3333, 0.5, 0.3606], ["C", 0.5, 0.8333, 0.3606], ["C", 0.5, 0.3333, 0.3606], ["C", 0.6667, 0.6667, 0.3606], ["C", 0.8333, 0.0, 0.3606], ["C", 0.6667, 0.1667, 0.3606], ["C", 0.8333, 0.5, 0.3606], ["C", 0.0, 0.8333, 0.3606], ["C", 0.0, 0.3333, 0.3606], ["H", 0.1667, 0.6667, 0.3375], ["H", 0.3333, 0.0, 0.3375], ["H", 0.1667, 0.1667, 0.3375], ["H", 0.3333, 0.5, 0.3375], ["H", 0.5, 0.8333, 0.3375], ["H", 0.5, 0.3333, 0.3375], ["H", 0.6667, 0.6667, 0.3375], ["H", 0.8333, 0.0, 0.3375], ["H", 0.6667, 0.1667, 0.3375], ["H", 0.8333, 0.5, 0.3375], ["H", 0.0, 0.8333, 0.3375], ["H", 0.0, 0.3333, 0.3375], ["Si", 0.9929, 0.498, 0.0001], ["Si", 0.1692, 0.8347, 0.9991], ["Si", 0.9994, 1.0, 0.9985], ["Si", 0.1683, 0.3375, 0.9996], ["Si", 0.3296, 0.6596, 0.9995], ["Si", 0.3364, 0.169, 0.0002], ["Si", 0.5043, 0.5004, 0.0015], ["Si", 0.665, 0.8317, 0.0009], ["Si", 0.5029, 0.0026, 0.0008], ["Si", 0.671, 0.3354, 0.0018], ["Si", 0.8279, 0.6637, 0.0008], ["Si", 0.826, 0.1623, 0.9997], ["C", 0.1644, 0.6646, 0.0123], ["C", 0.3342, 0.0006, 0.0132], ["C", 0.1665, 0.1676, 0.0121], ["C", 0.3356, 0.4988, 0.0141], ["C", 0.4962, 0.8306, 0.0127], ["C", 0.5022, 0.333, 0.014], ["C", 0.6664, 0.6683, 0.0152], ["C", 0.8332, 0.9995, 0.0129], ["C", 0.6664, 0.1672, 0.0151], ["C", 0.8333, 0.5023, 0.0152], ["C", 0.9998, 0.8327, 0.0119], ["C", 0.9968, 0.3311, 0.0123], ["Si", 0.166, 0.6661, 0.0538], ["Si", 0.3336, 0.0001, 0.0542], ["Si", 0.1664, 0.1669, 0.0537], ["Si", 0.334, 0.4998, 0.0545], ["Si", 0.4988, 0.8323, 0.054], ["Si", 0.5005, 0.3331, 0.0546], ["Si", 0.6666, 0.667, 0.055], ["Si", 0.8337, 0.0002, 0.054], ["Si", 0.6667, 0.1668, 0.055], ["Si", 0.8335, 0.5006, 0.055], ["Si", 0.9998, 0.833, 0.0537], ["Si", 0.9989, 0.3324, 0.0538], ["C", 0.1667, 0.5, 0.0678], ["C", 0.3333, 0.8333, 0.0678], ["C", 0.1667, 1.0, 0.0678], ["C", 0.3333, 0.3333, 0.0678], ["C", 0.5, 0.6667, 0.0678], ["C", 0.5, 0.1667, 0.0678], ["C", 0.6667, 0.5, 0.0678], ["C", 0.8333, 0.8333, 0.0678], ["C", 0.6667, 1.0, 0.0678], ["C", 0.8333, 0.3333, 0.0678], ["C", 0.0, 0.6667, 0.0678], ["C", 0.0, 0.1667, 0.0678], ["Si", 0.1667, 0.5, 0.1087], ["Si", 0.3333, 0.8333, 0.1087], ["Si", 0.1667, 1.0, 0.1087], ["Si", 0.3333, 0.3333, 0.1087], ["Si", 0.5, 0.6667, 0.1087], ["Si", 0.5, 0.1667, 0.1087], ["Si", 0.6667, 0.5, 0.1087], ["Si", 0.8333, 0.8333, 0.1087], ["Si", 0.6667, 1.0, 0.1087], ["Si", 0.8333, 0.3333, 0.1087], ["Si", 0.0, 0.6667, 0.1087], ["Si", 0.0, 0.1667, 0.1087], ["C", 0.1667, 0.6667, 0.1223], ["C", 0.3333, 0.0, 0.1223], ["C", 0.1667, 0.1667, 0.1223], ["C", 0.3333, 0.5, 0.1223], ["C", 0.5, 0.8333, 0.1223], ["C", 0.5, 0.3333, 0.1223], ["C", 0.6667, 0.6667, 0.1223], ["C", 0.8333, 0.0, 0.1223], ["C", 0.6667, 0.1667, 0.1223], ["C", 0.8333, 0.5, 0.1223], ["C", 0.0, 0.8333, 0.1223], ["C", 0.0, 0.3333, 0.1223], ["Si", 0.1667, 0.6667, 0.1631], ["Si", 0.3333, 0.0, 0.1631], ["Si", 0.1667, 0.1667, 0.1631], ["Si", 0.3333, 0.5, 0.1631], ["Si", 0.5, 0.8333, 0.1631], ["Si", 0.5, 0.3333, 0.1631], ["Si", 0.6667, 0.6667, 0.1631], ["Si", 0.8333, 0.0, 0.1631], ["Si", 0.6667, 0.1667, 0.1631], ["Si", 0.8333, 0.5, 0.1631], ["Si", 0.0, 0.8333, 0.1631], ["Si", 0.0, 0.3333, 0.1631], ["C", 1.0, 0.5, 0.1765], ["C", 0.1667, 0.8333, 0.1765], ["C", 0.0, 0.0, 0.1765], ["C", 0.1667, 0.3333, 0.1765], ["C", 0.3333, 0.6667, 0.1765], ["C", 0.3333, 0.1667, 0.1765], ["C", 0.5, 0.5, 0.1765], ["C", 0.6667, 0.8333, 0.1765], ["C", 0.5, 1.0, 0.1765], ["C", 0.6667, 0.3333, 0.1765], ["C", 0.8333, 0.6667, 0.1765], ["C", 0.8333, 0.1667, 0.1765], ["Si", 1.0, 0.5, 0.2174], ["Si", 0.1667, 0.8333, 0.2174], ["Si", 0.0, 0.0, 0.2174], ["Si", 0.1667, 0.3333, 0.2174], ["Si", 0.3333, 0.6667, 0.2174], ["Si", 0.3333, 0.1667, 0.2174], ["Si", 0.5, 0.5, 0.2174], ["Si", 0.6667, 0.8333, 0.2174], ["Si", 0.5, 1.0, 0.2174], ["Si", 0.6667, 0.3333, 0.2174], ["Si", 0.8333, 0.6667, 0.2174], ["Si", 0.8333, 0.1667, 0.2174], ["C", 0.1667, 0.6667, 0.231], ["C", 0.3333, 0.0, 0.231], ["C", 0.1667, 0.1667, 0.231], ["C", 0.3333, 0.5, 0.231], ["C", 0.5, 0.8333, 0.231], ["C", 0.5, 0.3333, 0.231], ["C", 0.6667, 0.6667, 0.231], ["C", 0.8333, 0.0, 0.231], ["C", 0.6667, 0.1667, 0.231], ["C", 0.8333, 0.5, 0.231], ["C", 0.0, 0.8333, 0.231], ["C", 0.0, 0.3333, 0.231], ["H", 0.1667, 0.6667, 0.2541], ["H", 0.3333, 0.0, 0.2541], ["H", 0.1667, 0.1667, 0.2541], ["H", 0.3333, 0.5, 0.2541], ["H", 0.5, 0.8333, 0.2541], ["H", 0.5, 0.3333, 0.2541], ["H", 0.6667, 0.6667, 0.2541], ["H", 0.8333, 0.0, 0.2541], ["H", 0.6667, 0.1667, 0.2541], ["H", 0.8333, 0.5, 0.2541], ["H", 0.0, 0.8333, 0.2541], ["H", 0.0, 0.3333, 0.2541], ["O", 0.6015, 0.5388, 0.7515], ["B", 0.2792, 0.0777, 0.6959], ["B", 0.9877, 0.3266, 0.6963], ["O", 0.3142, 0.6738, 0.6286], ["B", 0.006, 0.7917, 0.6378], ["B", 0.6627, 0.6063, 0.9534], ["O", 0.741, 0.8128, 0.7197], ["O", 0.5006, 0.1551, 0.8436], ["O", 0.4853, 0.7489, 0.8222], ["B", 0.7048, 0.2737, 0.9094], ["B", 0.8299, 0.4117, 0.9514], ["O", 0.8087, 0.2365, 0.7481], ["O", 0.6674, 0.8311, 0.966], ["O", 0.5159, 0.0122, 0.627], ["O", 0.2859, 0.0214, 0.9262], ["O", 0.8188, 0.3941, 0.9222], ["O", 0.9298, 0.4602, 0.7725], ["O", 0.6667, 0.6479, 0.668], ["O", 0.312, 0.6293, 0.9644], ["B", 0.6563, 0.1064, 0.9514], ["B", 0.0071, 0.9951, 0.9342], ["O", 0.3167, 0.2724, 0.8273], ["B", 0.6548, 0.8387, 0.7371], ["B", 0.886, 0.0409, 0.6397], ["O", 0.3526, 0.1861, 0.9655], ["O", 0.3232, 0.8546, 0.7629], ["O", 0.8324, 0.1274, 0.6267], ["O", 0.933, 0.9016, 0.8717], ["B", 0.5806, 0.9071, 0.8962], ["O", 0.9695, 0.1938, 0.8539], ["B", 0.4959, 0.0426, 0.8291], ["O", 0.0054, 0.8538, 0.6633], ["O", 0.5573, 0.0323, 0.7725], ["O", 0.1694, 0.6547, 0.7365], ["B", 0.5558, 0.2671, 0.8624], ["O", 0.6525, 0.9632, 0.732], ["B", 0.9117, 0.6277, 0.8615], ["O", 0.6456, 0.1425, 0.9235], ["O", 0.5266, 0.0222, 0.9656], ["O", 0.1793, 0.3677, 0.9647], ["B", 0.9122, 0.2004, 0.7413], ["O", 0.9799, 0.0128, 0.6251], ["Ti", 0.5255, 0.1964, 0.6483], ["Ti", 0.848, 0.9998, 0.857], ["B", 0.3273, 0.7857, 0.8966], ["O", 0.0554, 0.1156, 0.9173], ["O", 0.5324, 0.5132, 0.9664], ["B", 0.5664, 0.6224, 0.7684], ["O", 0.0046, 0.4481, 0.7104], ["O", 0.9566, 0.2093, 0.7133], ["O", 0.516, 0.3712, 0.8599], ["O", 0.0711, 0.4207, 0.8775], ["O", 0.0808, 0.713, 0.779], ["O", 0.5425, 0.3258, 0.6757], ["O", 0.2601, 0.6572, 0.8824], ["B", 0.2139, 0.2395, 0.8075], ["B", 0.4174, 0.9503, 0.7822], ["O", 0.1613, 0.7655, 0.6804], ["O", 0.1966, 0.3212, 0.7856], ["B", 0.1866, 0.2172, 0.9058], ["O", 0.8797, 0.5598, 0.839], ["O", 0.6264, 0.119, 0.6762], ["O", 0.5214, 0.0827, 0.7249], ["B", 0.605, 0.8819, 0.8254], ["O", 0.8756, 0.6944, 0.6255], ["B", 0.4224, 0.3334, 0.6842], ["O", 0.385, 0.9694, 0.8097], ["O", 0.7894, 0.1484, 0.9644], ["O", 0.4303, 0.5216, 0.8422], ["B", 0.5838, 0.0302, 0.7437], ["B", 0.8139, 0.3608, 0.7569], ["O", 0.5143, 0.5106, 0.6283], ["O", 0.201, 0.4897, 0.9217], ["O", 0.6517, 0.2848, 0.8838], ["B", 0.421, 0.3874, 0.8427], ["O", 0.189, 0.2861, 0.8812], ["B", 0.1779, 0.5247, 0.8946], ["O", 0.4242, 0.4568, 0.6762], ["B", 0.9452, 0.5954, 0.7762], ["B", 0.074, 0.8263, 0.6903], ["O", 0.3656, 0.1694, 0.6274], ["B", 0.9474, 0.8247, 0.8931], ["B", 0.7093, 0.511, 0.7584], ["O", 0.0069, 0.3225, 0.6676], ["O", 0.2442, 0.5812, 0.694], ["B", 0.3187, 0.1521, 0.9375], ["O", 0.6992, 0.3469, 0.9666], ["O", 0.5737, 0.7475, 0.759], ["O", 0.1549, 0.965, 0.7046], ["O", 0.6409, 0.8391, 0.6252], ["O", 0.0051, 0.466, 0.6276], ["O", 0.6548, 0.6756, 0.9289], ["O", 0.0879, 0.1038, 0.8028], ["B", 0.0728, 0.2978, 0.8708], ["O", 0.3867, 0.0533, 0.6827], ["O", 0.8212, 0.9786, 0.6654], ["B", 0.6297, 0.7827, 0.9382], ["O", 0.4838, 0.8334, 0.6756], ["O", 0.5658, 0.8399, 0.9222], ["O", 0.5181, 0.5719, 0.7955], ["O", 0.1826, 0.8464, 0.9643], ["O", 0.3068, 0.2178, 0.6975], ["O", 0.9622, 0.1457, 0.7623], ["B", 0.2475, 0.8889, 0.9379], ["B", 0.5386, 0.5407, 0.6574], ["O", 0.702, 0.3841, 0.7498], ["O", 0.3137, 0.2491, 0.9189], ["Ti", 0.6281, 0.9559, 0.6538], ["O", 0.8276, 0.6139, 0.7734], ["O", 0.2605, 0.7929, 0.9211], ["O", 0.4558, 0.8944, 0.8854], ["O", 0.1376, 0.8295, 0.6253], ["O", 0.7943, 0.6436, 0.9657], ["O", 0.9988, 0.0042, 0.9634], ["O", 0.9668, 0.8636, 0.9217], ["O", 0.7121, 0.9737, 0.8832], ["Ti", 0.288, 0.7166, 0.667], ["B", 0.4786, 0.6166, 0.8197], ["O", 0.9628, 0.486, 0.9648], ["B", 0.1885, 0.7384, 0.7601], ["B", 0.1395, 0.5661, 0.714], ["B", 0.2317, 0.4982, 0.9501], ["O", 0.9385, 0.7333, 0.7053], ["O", 0.7411, 0.897, 0.8262], ["Ti", 0.8197, 0.7869, 0.6878], ["B", 0.0515, 0.379, 0.6409], ["B", 0.0696, 0.1859, 0.7812], ["O", 0.945, 0.696, 0.8866], ["B", 0.5168, 0.0821, 0.6961], ["O", 0.6011, 0.006, 0.8317], ["O", 0.1426, 0.3415, 0.6269], ["O", 0.6713, 0.3225, 0.6256]]}, "definitions": "The barrier for holes is the channel's valence edge less the insulator's, and that for electrons is the insulator's conduction edge less the channel's. By our own rule, the glass's valence edge passes over one filled level for every 20 anions, which in oxides usually puts it 0.2 to 0.7 eV under the highest, and with nitrogen can put it further. Its conduction edge passes over up to as many empty levels that are spread over fewer than ten atoms.", "run_times": ["r²SCAN and HSE06 on the channel's crystal (8 atoms): 8 s on 16 vCPUs (Intel Xeon).", "melt, quench and vibrations of the glass with PET-MAD, 6 runs (130 atoms): 2,050 to 2,421 s each on 4 vCPUs (Intel Xeon).", "r²SCAN relaxation of the glass in the DFT code, 6 runs (130 atoms): 234 to 874 s each on 16 vCPUs (AMD EPYC).", "levels of the glass in the DFT code, once with HSE06 and twice with dielectric-dependent PBE0, 6 runs (130 atoms): 256 to 439 s each on 16 vCPUs (AMD EPYC).", "melt and quench of the insulator on the channel with PET-MAD, 10 runs (300 atoms): 1,694 to 3,412 s each on 16 vCPUs (AMD EPYC).", "r²SCAN relaxation of the stack in the DFT code, 10 runs (396 atoms): 283 to 618 s each on 16 vCPUs (Intel Xeon)."]}